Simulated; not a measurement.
{"formula": "CsPt2Se3", "space_group": "R-3m", "property": "lattice thermal conductivity", "of": {"temperature_K": 600}, "method": {"name": "the phonons' Boltzmann equation with three-phonon, four-phonon and isotope scattering, and wave-like tunnelling between branches, on forces from r²SCAN+rVV10", "program": "The DFT code, phono3py 4.13 and FourPhonon 1.3, with our own scripts for the force constants", "known_error": "In our test of r²SCAN near 300 K on 44 crystals that are bonded in three dimensions, it lay typically 13% above single crystals' measured values and 50% above polycrystals', and one in ten was off by a factor of 2."}, "notes": ["The crystal is taken as perfectly ordered, and any mixing of its elements on one kind of site, as in a solid solution, would usually lower the conductivity, and greatly if their masses differ widely.", "The conductivity is a mean over directions, for the perfect lattice as it is at 0 K, whether or not that survives to this temperature.", "The force constants were fitted to the forces in 90 randomly displaced supercells, with Born charges found by perturbation theory with r²SCAN.", "The strongest bonds set the cubic forces' share, which says little of a loosely held atom.", "The carriers' medians are weighted by the heat that each mode carries, and that of the free path needn't be the product of the other two. These medians follow whichever modes still carry the heat, so more scattering can raise them.", "The carriers' speed along a direction is only its part that way, and the figures that name no direction are of the mean.", "Branches are counted from the lowest at each wavevector.", "The phonons' mesh has 729 wavevectors, and a listed mode's share of the heat is that of all its equivalent wavevectors together. The modes nearest Γ also stand for the longer waves that the mesh misses, so their shares, and those of the lowest frequencies, depend on the mesh. The four-phonon rates are sampled at random, so the lifetime and share of a mode that is scattered mostly that way can be far off.", "Tunnelling between branches is in the conductivity, and is left out of the shares of the heat and of the medians.", "An element's sites are numbered in the order in which the structure lists them.", "Wavevectors q are in the reciprocal axes of the conventional cell.", "The values leave out spin–orbit coupling.", "The remaining notes are on the crystal's structure and ground state.", "The gap in r²SCAN+rVV10 is typically 20 to 30% too narrow, by our tests.", "With spin–orbit coupling a gap in r²SCAN+rVV10 is usually too narrow, so it needn't be nearer the real one than the gap without."], "structure": {"cell": {"a": 7.399, "c": 21.166}, "sites": [["Cs", "6c", 0, 0, 0.1995], ["Pt", "3a", 0, 0, 0], ["Pt", "9e", 0.5, 0, 0], ["Se", "18h", 0.1624, 0.8376, 0.6075]], "relaxed_in": "r²SCAN+rVV10", "starting_structure": "a calculated one from the Materials Project"}, "values": {"conductivity_W_per_m_K": 1.2, "conductivity_by_axis_W_per_m_K": {"a": 1.7, "b": 1.7, "c": 0.31}, "isotopically_pure_conductivity_W_per_m_K": 1.2, "conductivity_in_100_nm_grains_W_per_m_K": 1.0, "conductivity_by_axis_within_one_100_nm_grain_W_per_m_K": {"a": 1.4, "b": 1.4, "c": 0.24}, "frequency_below_which_heat_is_carried_in_100_nm_grains_cm-1": {"50%": 49, "90%": 145}, "percent_of_heat_by_the_lowest_three_branches_in_100_nm_grains": 47, "lattice_thermal_diffusivity_mm2_per_s": 0.84, "isochoric_heat_capacity_MJ_per_m3_K": 1.47, "heat_carriers": {"median_free_path_nm": 10, "median_speed_km_per_s": 1.5, "median_lifetime_ps": 6.8, "percent_of_heat_capacity_that_carries_half_the_heat": 2.0}, "heat_carriers_along_the_best_direction": {"median_speed_km_per_s": 1.2, "median_lifetime_ps": 6.4, "percent_of_heat_capacity_that_carries_half_the_heat": 1.5}, "heat_carriers_along_the_worst_direction": {"median_speed_km_per_s": 0.93, "median_lifetime_ps": 20, "percent_of_heat_capacity_that_carries_half_the_heat": 0.18}, "frequency_below_which_heat_is_carried_cm-1": {"50%": 34, "90%": 143}, "percent_of_heat_by_frequency_cm-1": {"0 to 20": 28, "20 to 40": 28, "40 to 60": 9, "60 to 80": 6, "80 to 100": 7, "100 to 120": 3, "120 to 140": 8, "140 to 160": 4, "160 to 180": 1, "180 to 200": 3, "over 200": 2}, "percent_of_heat_by_branch": {"1": 10, "2": 26, "3": 21, "4": 0, "5": 1, "6": 1, "7 to 36": 41}, "modes_that_carry_the_most_heat": [{"branch": 2, "at": "q = (1/9, 0, 0)", "equivalent_wavevectors": 6, "frequency_cm-1": 11, "speed_km_per_s": 1.9, "lifetime_ps": 120, "percent_of_heat": 6.7}, {"branch": 3, "at": "q = (1/9, 0, 0)", "equivalent_wavevectors": 6, "frequency_cm-1": 19, "speed_km_per_s": 3.2, "lifetime_ps": 38, "percent_of_heat": 6.4}, {"branch": 2, "at": "q = (0, 1/9, 1/3)", "equivalent_wavevectors": 6, "frequency_cm-1": 12, "speed_km_per_s": 1.6, "lifetime_ps": 64, "percent_of_heat": 2.4}, {"branch": 3, "at": "q = (1/9, 1/9, 1/3)", "equivalent_wavevectors": 12, "frequency_cm-1": 33, "speed_km_per_s": 2.7, "lifetime_ps": 12, "percent_of_heat": 1.9}, {"branch": 3, "at": "q = (1/9, 0, 1/3)", "equivalent_wavevectors": 6, "frequency_cm-1": 20, "speed_km_per_s": 2.8, "lifetime_ps": 17, "percent_of_heat": 1.9}, {"branch": 2, "at": "q = (1/9, 1/9, 1/3)", "equivalent_wavevectors": 12, "frequency_cm-1": 20, "speed_km_per_s": 1.9, "lifetime_ps": 18, "percent_of_heat": 1.4}, {"branch": 3, "at": "q = (1/9, 1/9, 0)", "equivalent_wavevectors": 6, "frequency_cm-1": 32, "speed_km_per_s": 2.8, "lifetime_ps": 15, "percent_of_heat": 1.4}, {"branch": 2, "at": "q = (1/9, 0, 1/3)", "equivalent_wavevectors": 6, "frequency_cm-1": 13, "speed_km_per_s": 1.8, "lifetime_ps": 29, "percent_of_heat": 1.3}], "heat_capacity_weighted_anharmonic_linewidth_percent_of_frequency": 2.0, "cubic_forces_at_classical_thermal_displacements_percent_of_harmonic": 25, "four_phonon_percent_of_heat_carrying_phonons_scattering": 17, "tunnelling_percent_of_conductivity": 10}, "ground_state": {"method": "r²SCAN+rVV10", "program": "dft", "energy_above_hull_meV_per_atom": 0, "magnetic_order": "none"}, "notes_on_the_results": {"notes": ["The conductivity would be 23% higher without four-phonon scattering, and 1% lower in the relaxation-time approximation.", "Our own correction for the longest sound waves, which phono3py's mesh samples poorly, gives 10% of the conductivity.", "The grains' walls are taken to scatter every phonon. The conductivity in grains includes 0.12 W/(m K) of tunnelling, which was calculated again with the walls' scattering added to the modes' widths. The values by axis within one grain include tunnelling.", "Tunnelling isn't calculated again for the mean values without four-phonon scattering and with one isotope of each element, but is held at 0.12 W/(m K).", "By the fitted force constants, the lowest optical mode at Γ is 40 cm⁻¹, moving the atoms mostly perpendicular to c, with 70% of its kinetic energy on Cs, 19% on Pt (16% on Pt2) and 10% on Se; and the lowest mode of the waves that double the cell, at q = (0, 0, 3/2), is 18 cm⁻¹, moving the atoms mostly perpendicular to c, with 61% of its kinetic energy on Pt (45% on Pt2 and 16% on Pt1) and 38% on Se. Under 40 cm⁻¹ the fit can be off by tens of cm⁻¹, and can hide a weak instability. A mode can be low because its atoms are heavy, so these shares needn't show which atom is held most loosely.", "A separate calculation of its harmonic spectrum, by frozen waves, found no imaginary mode at its own wavevectors."]}, "run_times": {"this_property": ["Drawing of randomly displaced supercells: 1 s on 4 vCPUs (AMD EPYC).", "r²SCAN+rVV10 single point, 94 runs: from 8 s (36 atoms, 2×2×2 k-mesh) to 37 s (60 atoms, 2×2×2 k-mesh) on 16 vCPUs (AMD EPYC), summing to 30 min.", "r²SCAN DFPT permittivity and Born charges with their ground state (12 atoms, 108 k-points, further k-points of its own for the field's response): 61 s on 16 vCPUs (AMD EPYC).", "phono3py and FourPhonon, phonon Boltzmann transport with three-phonon scattering and randomly sampled four-phonon processes, after a fit of force constants to given forces (12 atoms, 729 three-phonon q-points): 3.4 min on 16 vCPUs (AMD EPYC).", "Together these used 9.2 vCPU-hours."]}}